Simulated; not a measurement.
{"formula": "Tl3TiBr7", "space_group": "Cm", "property": "Bader charges", "method": {"name": "r²SCAN+rVV10, with Bader's analysis of the density", "program": "our DFT code", "known_error": "In our tests on over 100 crystals, our DFT code's and VASP's mean charges of an element differed by 0.01 e in the median, and by about 0.3 e at most, in perchlorates, where our DFT code's match a calculation with all the electrons."}, "notes": ["A Bader charge is not an oxidation state: in a salt it's usually smaller, and in an alloy it also counts how the atoms share the space.", "Our own script averages the atoms' charges, and gives any maximum of the density on a bond between two like atoms of a non-metal or metalloid to those atoms.", "The values leave out spin–orbit coupling.", "The remaining notes are on the crystal's structure and ground state.", "The gap of a halide in r²SCAN+rVV10 is typically 25 to 35% too narrow, by our tests."], "caution": "The crystal's structure or ground state is in some doubt; see the notes after the results.", "structure": {"cell": {"a": 11.247, "b": 9.346, "c": 8.398, "beta": 122.74}, "sites": [["Tl", "2a", 0, 0, 0], ["Tl", "4b", 0.0131, 0.3028, 0.5499], ["Ti", "2a", 0.5049, 0, 0.044], ["Br", "2a", 0.3323, 0, 0.1429], ["Br", "2a", 0.6843, 0, 0.9499], ["Br", "2a", 0.9913, 0, 0.6246], ["Br", "4b", 0.1424, 0.3043, 0.2757], ["Br", "4b", 0.3598, 0.1869, 0.7921]], "relaxed_in": "r²SCAN+rVV10", "starting_structure": "a calculated one from the Alexandria database"}, "values": {"mean_charges_e": {"Tl": 0.7, "Ti": 1.93, "Br": -0.58}, "mean_basin_volumes_Å3": {"Tl": 32.1, "Ti": 9.3, "Br": 36.4}}, "ground_state": {"method": "r²SCAN+rVV10", "program": "our DFT code", "energy_above_hull_meV_per_atom": 75, "magnetic_order": "none"}, "notes_on_the_results": {"notes": ["The basins leave out 3% of the cell, where the density is under 0.001 electrons per bohr³.", "The remaining notes are on the crystal's structure and ground state.", "The crystal's relaxation moved far from the starting structure."]}, "run_times": {"this_property": ["Our DFT code, r²SCAN+rVV10 single point with Bader charges (11 atoms, 100 k-points): 15 s on 16 vCPUs (Intel Xeon)."]}}